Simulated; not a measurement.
{"formula": "Cs2AgGaCl6", "space_group": "Fm-3m", "property": "orbital make-up of the electronic states", "method": {"name": "r²SCAN+rVV10, with Löwdin's projections of the states", "program": "our DFT code", "known_error": "In our tests on 61 crystals, our DFT code and VASP agreed within 0.05 eV on a centre and 1 point on a share nine times in ten, but another choice of orbitals often changes a share by 10 to 60% of itself, and typically moves a centre by 0.1 eV, or by 0.3 for an early metal's d and 0.7 for a metal's p."}, "notes": ["Our DFT code projects the states on free atoms' orbitals, made orthogonal by Löwdin's method, and our own script averages over energy, so counts and shares are approximate.", "A shell's centre is the mean energy of the middle 80% of its filled states, over all its element's atoms, and its marks are the means around their 10% and 90% points. Its count includes its share of the bonds, so a formally empty shell has one too.", "Energies are from the valence-band top, and states are counted down to −12 eV, or −17 for Cs 5p, Ga 4s, Ga 4p and Cl 3p. A shell may have gaps between its marks, so its centre is a mean and needn't be a level. Weight in a distant band can pull a mark far out, and the centre too.", "The shares of the highest filled and the lowest empty state are means over any states that are degenerate with them. Those within 0.3 eV can differ, since a flatter band nearby can outweigh that state.", "The empty d shell of Cs isn't projected on, so the other atoms' shares take in part of that weight.", "These states are calculated without spin–orbit coupling, which would split Cs 5p.", "The remaining notes are on the crystal's structure and ground state.", "r²SCAN+rVV10 puts Cu's and Ag's filled d levels too high, so such a compound's gap is typically 1 to 2 eV too narrow, and can close."], "caution": "Some of these results are doubtful; see the notes after them.", "structure": {"cell": {"a": 10.184}, "sites": [["Cs", "8c", 0.25, 0.25, 0.25], ["Ag", "4a", 0, 0, 0], ["Ga", "4b", 0.5, 0.5, 0.5], ["Cl", "24e", 0.2656, 0, 0]], "relaxed_in": "r²SCAN+rVV10", "starting_structure": "a calculated one from the Open Quantum Materials Database"}, "values": {"filled_shells": {"Cs 5p": {"electrons_per_atom": 6.0, "centre_eV": -6.47, "lower_mark_eV": -6.6, "upper_mark_eV": -5.8}, "Ag 4d": {"electrons_per_atom": 9.9, "centre_eV": -1.88, "lower_mark_eV": -3.3, "upper_mark_eV": -0.5}, "Ga 4s": {"electrons_per_atom": 0.9, "centre_eV": -7.74, "lower_mark_eV": -15.1, "upper_mark_eV": -4.3}, "Ga 4p": {"electrons_per_atom": 1.5, "centre_eV": null, "lower_mark_eV": null, "upper_mark_eV": -2.7}, "Cl 3p": {"electrons_per_atom": 5.6, "centre_eV": -2.08, "lower_mark_eV": -4.5, "upper_mark_eV": -0.9}}, "shares_within_0.3_eV_of_the_valence_band_top_percent": {"Cl 3p": 52, "Ag 4d": 45, "Ga 4p": 1, "the rest": 2}, "shares_within_0.3_eV_of_the_conduction_band_bottom_percent": {"Ga 4s": 38, "Cl 3p": 14, "the rest": 48}, "shares_of_the_highest_filled_state_percent": {"Cl 3p": 54, "Ag 4d": 44, "the rest": 2}, "shares_of_the_lowest_empty_state_percent": {"Ga 4s": 39, "Cl 3p": 10, "the rest": 51}}, "ground_state": {"method": "r²SCAN+rVV10", "program": "our DFT code", "energy_above_hull_meV_per_atom": 11, "magnetic_order": "none"}, "notes_on_the_results": {"notes": ["Part of Ga 4p lies far down, among the s bands, which pull its lower mark down to −14.5 eV, and can pull its centre too, which comes out at −8.33 eV, so neither is given as a value.", "The highest energy at which Cs 5p holds most of the states is −6.30 eV, with no empty range between that and the next filled states.", "The rest of the states lies in shells that aren't named, such as most elements' outer s, or in no orbital, as between the atoms. At the conduction-band bottom it is so large that the named shells are a poor description. Most metals' empty p shells aren't projected on, so their neighbours' counts and shares take in part of that weight."]}, "run_times": {"this_property": ["Our DFT code, r²SCAN+rVV10 single point with density of states (10 atoms, 5×5×5 k-mesh, 10×10×10 k-mesh for the density of states): 10 s on 16 vCPUs (Intel Xeon)."]}}